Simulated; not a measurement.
{"formula": "Ga3BN4", "space_group": "Cm", "property": "band gap's change with temperature", "method": {"name": "the non-adiabatic theory of Allen, Heine and Cardona, with r²SCAN's electrons and harmonic phonons from displaced atoms in a supercell", "program": "VASP 6.6.1, with our DFT code for the Born charges and the electronic permittivity; phonopy 4.13.0 to test the phonons; and our own scripts for the force constants", "known_error": "In our tests on tetrahedral group IV, III–V and II–VI semiconductors, 12 slopes near 300 K were typically 12% off measurement, mostly too gentle, and 15 zero-point shifts 40% off (most against the values in Miglio et al., arXiv:2011.12765), mostly too large in size, but other crystals may err far more: in LiH the method missed nearly all of the gap's measured fall from 0 to 300 K."}, "notes": ["The remaining notes are on the crystal's structure and ground state.", "The gap in r²SCAN is typically 20 to 30% too narrow, by our tests."], "caution": "The crystal's structure or ground state is in some doubt; see the notes after the results.", "structure": {"cell": {"a": 11.122, "b": 3.045, "c": 5.264, "beta": 117}, "sites": [["Ga", "2a", 0, 0, 0], ["Ga", "2a", 0.2404, 0, 0.5795], ["Ga", "2a", 0.4822, 0, 0.4809], ["B", "2a", 0.7351, 0, 0.0501], ["N", "2a", 0.0517, 0, 0.3894], ["N", "2a", 0.2871, 0, 0.256], ["N", "2a", 0.5748, 0, 0.8993], ["N", "2a", 0.8011, 0, 0.8373]], "relaxed_in": "r²SCAN", "starting_structure": "an ordered model of a disordered alloy, made by putting other elements into a structure from the Materials Project or the Crystallography Open Database and relaxing it with the learned potential PET-OMat"}, "values": {"slope_at_300_K_meV_per_K": null, "zero_point_shift_meV": null, "shift_at_300_K_meV": null}, "ground_state": {"method": "r²SCAN", "program": "our DFT code", "energy_above_hull_meV_per_atom": 271, "band_gap_eV": 2.77, "magnetic_order": "none"}, "notes_on_the_results": {"notes": ["No shift is given. In r²SCAN it has an imaginary phonon, of 19i meV, away from Γ, so there are no harmonic vibrations to average over. That phonon's wave vector is (1, 0, 0), in the reciprocal axes of the cell that is given. Anharmonicity, which is left out, may still hold a warm crystal in this structure.", "The remaining notes are on the crystal's structure and ground state.", "Another structure of this formula, one from the Materials Project in space group P-43m, lies 45 meV per atom below the crystal."]}, "run_times": {"this_property": ["Our DFT code, r²SCAN single point (8 atoms, 200 k-points): 10 s on 4 vCPUs (AMD EPYC).", "Our DFT code, r²SCAN DFPT permittivity and Born charges with their ground state (8 atoms, 200 k-points, further k-points of its own for the field's response): 3 s on one H100 GPU.", "The learned potential PET-OMAD, relaxation, and quasi-harmonic phonons in supercells (8-atom unit cell): 2.7 min on 4 vCPUs (Intel Xeon).", "The learned potential PET-MAD, relaxation, and quasi-harmonic phonons in supercells (8-atom unit cell): 3.3 min on 4 vCPUs (Intel Xeon)."]}}